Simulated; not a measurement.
{"formula": "Ca2ZnAl", "space_group": "Fm-3m", "property": "relaxed structure and formation energy", "method": {"name": "r²SCAN", "program": "dft", "known_error": "On alloys and other crystals with few anions or none in our tests, it missed measured formation enthalpies by 0.05 eV per atom and volumes by 1.5% on average. Its competing phases and elements may have used any of our builds. Put on one zero, their energies agreed within 0.13 meV per atom in nine of ten, but about one magnetic run in fifty ended in another state."}, "notes": ["A learned potential took the relaxation's first steps, and DFT finished it. No distortion of lower symmetry was looked for, except any that an order of spins or orbitals brings, so the crystal may be unstable against one.", "The hull is built from a list of measured and predicted phases of these elements, in the same method. Most of those were relaxed by a learned potential and then loosely by DFT, which in a few left the potential's cell as it was.", "The states at the Fermi level are averaged over about 0.1 eV.", "The formation energy is relative to fcc Ca, hcp Zn and fcc Al."], "structure": {"cell": {"a": 7.392}, "sites": [["Ca", "8c", 0.25, 0.25, 0.25], ["Zn", "4a", 0, 0, 0], ["Al", "4b", 0.5, 0.5, 0.5]], "relaxed_in": "r²SCAN", "before_relaxation": {"source": "a calculated one from the Alexandria database", "space_group": "Fm-3m", "cell": {"a": 7.418}, "sites": [["Ca", "8c", 0.25, 0.25, 0.25], ["Zn", "4a", 0, 0, 0], ["Al", "4b", 0.5, 0.5, 0.5]]}}, "values": {"formation_energy_eV_per_atom": -0.22, "energy_above_hull_meV_per_atom": 64, "cohesive_energy_eV_per_atom": 2.53, "band_gap_eV": 0.0, "states_at_fermi_level_per_eV_per_atom": 0.53, "unenhanced_sommerfeld_coefficient_mJ_per_K2_per_mol_of_atoms": 1.26, "density_g_per_cm3": 2.84, "volume_Å3_per_atom": 25.24, "magnetic_order": "none", "dimensions_of_bonding": 3, "is_polar": false, "nearest_neighbours_Å": {"Ca–Al": 3.2, "Ca–Zn": 3.2}, "neighbours": {"Ca": "4 Zn at 3.20 Å, 4 Al at 3.20 Å and 6 Ca at 3.70 Å", "Zn": "8 Ca at 3.20 Å [cube]", "Al": "8 Ca at 3.20 Å [cube]"}, "shortest_distances_of_other_pairs_Å": {"Zn–Al": 3.7}, "lowest_mixture_of_other_formulas": [{"formula": "Ca2Zn2Al", "space_group": "Immm", "share_of_atoms": 0.625, "formation_energy_eV_per_atom": -0.328, "structure_is_by_analogy": true}, {"formula": "Ca8Al3", "space_group": "P-1", "share_of_atoms": 0.295, "formation_energy_eV_per_atom": -0.185, "structure_is_from": "the Materials Project"}, {"formula": "Ca4Al5", "space_group": "P6_3/mmc", "share_of_atoms": 0.08, "formation_energy_eV_per_atom": -0.315, "structure_is_by_analogy": true}], "energy_above_that_mixture_meV_per_atom": 64}, "notes_on_the_results": {"notes": ["Another structure of this formula, one from Alexandria in space group Amm2, lies 21 meV per atom below the crystal. That structure has a formation energy of −0.242 eV per atom and 26.6 Å³ per atom, and is listed with 4 atoms in its primitive cell. On its own mesh of k-points, that structure's gap is zero in r²SCAN.", "No lower state came from starting with parallel or opposed spins."]}, "run_times": {"relaxation_and_ground_state": ["The learned potential PET-MAD, first guess at the structure, which DFT may not use (4 atoms): 13 s on 4 vCPUs (Intel Xeon).", "r²SCAN single point, 8 runs: from 4 s (4 atoms, 7×7×7 k-mesh, light settings) to 23 s (8 atoms, 256 k-points, spin-polarised, light settings) on 4 vCPUs (Intel Xeon), summing to 66 s.", "r²SCAN relaxation, 2 runs (4 atoms, 4 steps): 13 s (7×7×7 k-mesh) and 24 s (13×13×13 k-mesh) on 4 vCPUs (Intel Xeon).", "r²SCAN single point with band energies (4 atoms, 432 k-points, bands at 83 k-points): 8 s on 4 vCPUs (Intel Xeon).", "Together these used 8.3 vCPU-minutes."]}}